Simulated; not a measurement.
{"formula": "BaYMnO4", "space_group": "Pnma", "property": "effective masses", "method": {"name": "r²SCAN+U without spin–orbit coupling or phonons, as the bare bands' conductivity masses, averaged over each edge's carriers at 300 K", "program": "The DFT code and BoltzTraP2 26.3.1", "known_error": "We have no test on magnets, whose masses depend strongly on the functional and the U."}, "notes": ["A carrier's mass is the harmonic mean over directions.", "The distance to the next band is the least at one k-point, among the states within 0.1 eV of the edge.", "The moments are held in their order, which a real crystal may have lost at 300 K. Another order, even of nearly the same energy, can halve or double a heavy mass.", "Values are capped at 50 mₑ. A heavier mass is only rough, and the interpolation's noise can make it far too light.", "These masses can depend strongly on the U, and with the same U two codes differed by a quarter in one of our tests. Real carriers in such a crystal may hop as small polarons, which are left out.", "Coordinates of k are in the reciprocal axes of the conventional cell.", "The remaining notes are on the crystal's structure and ground state.", "In our tests on oxides, the gap in r²SCAN with a U missed measured ones by 0.5 eV on average, and was about as often too wide as too narrow.", "r²SCAN+U can choose the wrong magnetic order, or give one to a crystal that really has none."], "caution": "Some of these results are doubtful; see the notes after them.", "values": {"electron_mass_mₑ": 1.6, "electron_masses_by_direction_mₑ": {"along b": 0.56, "along c": 6.8, "along a": "over 50"}, "electron_density_of_states_mass_mₑ": 4.4, "effective_density_of_conduction_states_at_300_K_per_cm3": 2.3e+20, "conduction_bottom_at": "near k = (0, 0.44, 0)", "distance_to_the_next_conduction_band_of_its_spin_eV": 0.0, "hole_mass_mₑ": 2.4, "hole_masses_by_direction_mₑ": {"along b": 0.83, "along a": "over 50", "along c": "over 50"}, "hole_density_of_states_mass_mₑ": 6.9, "effective_density_of_valence_states_at_300_K_per_cm3": 4.5e+20, "valence_top_at": "near k = (0, 0.44, 0)", "distance_to_the_next_valence_band_of_its_spin_eV": 0.0}, "structure": {"cell": {"a": 13.134, "b": 5.705, "c": 10.243}, "sites": [["Ba", "4c", 0.0852, 0.25, 0.1001], ["Ba", "4c", 0.2881, 0.25, 0.824], ["Y", "4c", 0.0872, 0.25, 0.4872], ["Y", "4c", 0.3601, 0.25, 0.1906], ["Mn", "4c", 0.0341, 0.25, 0.7766], ["Mn", "4c", 0.3104, 0.25, 0.4761], ["O", "4c", 0.2162, 0.25, 0.3263], ["O", "4c", 0.4066, 0.25, 0.6118], ["O", "8d", 0.0015, 0.012, 0.6419], ["O", "8d", 0.1066, 0.0061, 0.867], ["O", "8d", 0.2149, 0.0067, 0.5603]], "relaxed_in": "r²SCAN+U (U = 1.7 eV on Mn)", "starting_structure": "a guess, made by putting other elements into another crystal's structure, and relaxing or resizing it with learned potentials"}, "ground_state": {"method": "r²SCAN+U", "program": "dft", "energy_above_hull_meV_per_atom": 0, "magnetic_order": "antiferromagnetic"}, "notes_on_the_results": {"notes": ["Electrons, whose edge lies at a point near k = (0, 0.44, 0): 0.56 mₑ along b, 6.77 along c and over 77 along a, with a harmonic mean of 1.55. Their density-of-states mass, with all bands and valleys, is 4.41 mₑ. At the edge's own wavevector, the next band of its spin lies 0.07 eV higher. Among the states within 0.1 eV of the edge, that vertical distance falls to zero.", "Holes, whose edge lies at a point near k = (0, 0.44, 0): 0.83 mₑ along b, 91 along a and 110 along c, with a harmonic mean of 2.45. Their density-of-states mass, with all bands and valleys, is 6.87 mₑ. At the edge's own wavevector, the next band of its spin lies 0.04 eV lower. Among the states within 0.1 eV of the edge, that vertical distance falls to zero.", "The gap of these bands, 0.69 eV, is well under HSE06's, 1.99, but HSE06 can overstate the gaps of such compounds, so either may be the nearer."]}, "run_times": {"this_property": ["r²SCAN+U single point with band energies, 9 runs (56 atoms, 60 k-points, spin-polarised): from 54 s (bands at 2 k-points) to 7.0 min (bands at 251 k-points) on 16 vCPUs, summing to 40 min.", "BoltzTraP2, band interpolation and Boltzmann transport (56 atoms, 8 bands, 644 irreducible k-points): 10 s on 4 vCPUs (AMD EPYC).", "Together these used 11 vCPU-hours."]}}